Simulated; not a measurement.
{"formula": "Er2Ni2Sn", "space_group": "P4/mbm", "property": "orbital make-up of the electronic states", "method": {"name": "r²SCAN, with Löwdin's projections of the states", "program": "our DFT code", "known_error": "In our tests on 61 crystals, our DFT code and VASP agreed within 0.05 eV on a centre and 1 point on a share nine times in ten, but another choice of orbitals often changes a share by 10 to 60% of itself, and typically moves a centre by 0.1 eV, or by 0.3 for an early metal's d and 0.7 for a metal's p."}, "notes": ["Our DFT code projects the states on free atoms' orbitals, made orthogonal by Löwdin's method, and our own script averages over energy, so counts and shares are approximate.", "A shell's centre is the mean energy of the middle 80% of its filled states, over all its element's atoms, and its marks are the means around their 10% and 90% points. Its count includes its share of the bonds, so a formally empty shell has one too.", "Energies are from the Fermi level, and states are counted down to −12 eV, or −17 for Er 5d, Sn 5s and Sn 5p. A shell may have gaps between its marks, so its centre is a mean and needn't be a level. Weight in a distant band can pull a mark far out, and the centre too.", "Densities of states are of both spins, and are converged to about 5%, except beside narrow peaks and in dips. Those at the Fermi level are averaged over about 0.1 eV, so beside a steep edge they take in its tail.", "The rest of the states lies in shells that aren't named, such as most elements' outer s, or in no orbital, as between the atoms. Most metals' empty p shells aren't projected on, so their neighbours' counts and shares take in part of that weight.", "The d shell of Er is wide enough to take in part of the neighbours' states, so its weight in the filled states and at the Fermi level can be too high.", "These states are calculated without spin–orbit coupling, which would split Sn 5p.", "The remaining notes are on the crystal's structure and ground state.", "A real form can lie above another if it is made at high pressure or temperature. DFT can also misrank two forms, as r²SCAN puts rutile above anatase, and hcp Co above bcc.", "Er is calculated as trivalent, with its 4f electrons held in the core, so their moment and levels are left out. Its PAW file is pslibrary's, regenerated with an added f projector that was set by agreement with VASP.", "The ground state's values with spin–orbit coupling are our DFT code's without it, plus the changes that VASP finds in r²SCAN, since our DFT code can't add it with our PAW files that hold 4f electrons in the core."], "structure": {"cell": {"a": 7.263, "c": 3.601}, "sites": [["Er", "4g", 0.1734, 0.6734, 0], ["Ni", "4h", 0.3796, 0.8796, 0.5], ["Sn", "2b", 0, 0, 0.5]], "relaxed_in": "r²SCAN", "starting_structure": "a calculated one from the Materials Project"}, "values": {"filled_shells": {"Er 5d": {"electrons_per_atom": 2.3, "centre_eV": -2.45, "lower_mark_eV": -5.4, "upper_mark_eV": -0.5}, "Ni 3d": {"electrons_per_atom": 8.9, "centre_eV": -1.8, "lower_mark_eV": -2.7, "upper_mark_eV": -0.9}, "Sn 5s": {"electrons_per_atom": 1.3, "centre_eV": -7.92, "lower_mark_eV": -9.0, "upper_mark_eV": -4.2}, "Sn 5p": {"electrons_per_atom": 3.0, "centre_eV": -2.89, "lower_mark_eV": -5.0, "upper_mark_eV": -0.6}}, "states_at_the_fermi_level_per_eV_per_atom": 0.54, "mean_states_per_eV_per_atom_in_ranges_from_the_fermi_level": {"−1.5 to 0 eV": 1.25, "−0.3 to 0 eV": 0.53, "0 to 0.3 eV": 0.63, "0 to 1.5 eV": 0.48}, "shares_at_the_fermi_level_percent": {"Er 5d": 42, "Ni 3d": 27, "Sn 5p": 13, "Sn 5s": 1, "the rest": 17}, "states_at_the_fermi_level_per_eV_per_atom_of_its_element": {"Er 5d": 0.57, "Ni 3d": 0.36, "Sn 5s": 0.027, "Sn 5p": 0.36}}, "ground_state": {"method": "r²SCAN", "program": "our DFT code", "energy_above_hull_meV_per_atom": 18, "magnetic_order_without_4f_moments": "none"}, "notes_on_the_results": {"notes": ["Within 1.5 eV of the Fermi level the density of states, per eV and atom and averaged over about 0.1 eV, is highest (2.96) at −1.40 eV. It stays above half of that from −1.58 to −1.07 eV, which reaches beyond those 1.5 eV. Within 1.5 eV of the Fermi level it is lowest (0.32) at +1.25 eV.", "The remaining notes are on the crystal's structure and ground state.", "The crystal lies 18 meV per atom above another structure of this formula, one from OQMD in space group Cmmm."]}, "run_times": {"this_property": ["Our DFT code, r²SCAN single point with density of states (10 atoms, 250 k-points, 1,458-point k-mesh for the density of states): 19 s on 16 vCPUs (AMD EPYC)."]}}